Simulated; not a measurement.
{"formula": "Y2ScCu6", "space_group": "P6/mmm", "property": "electric field gradients and quadrupole couplings", "method": {"name": "r²SCAN", "program": "dft", "known_error": "In our tests on 74 crystals, 83 quadrupole couplings of various elements lay typically 10% from the measured ones, and within 25% four times in five, though small ones can be far off."}, "notes": ["The gradients are for atoms at rest. Vzz is the tensor's principal value of largest size. A coupling is the size of eQVzz/h, for the isotope's tabulated quadrupole moment Q (Stone, IAEA, INDC(NDS)-0833, 2021)."], "caution": "Some of these results are doubtful; see the notes after them.", "values": {"sites": {"Y": {"Vzz_1e21_V_per_m2": -2.16, "asymmetry": 0.0}, "Sc": {"Vzz_1e21_V_per_m2": -2.01, "asymmetry": 0.0, "isotope": "45Sc", "quadrupole_coupling_size_MHz": 10.7, "highest_NQR_line_MHz": 2.29}, "Cu": {"Vzz_1e21_V_per_m2": 5.82, "asymmetry": 0.25, "Vzz_axis": "along c", "isotope": "63Cu", "quadrupole_coupling_size_MHz": 30.9, "highest_NQR_line_MHz": 15.6}}}, "structure": {"cell": {"a": 7.253, "c": 3.419}, "sites": [["Y", "2c", "1/3", "2/3", 0], ["Sc", "1a", 0, 0, 0], ["Cu", "6k", 0.3292, 0, 0.5]], "relaxed_in": "r²SCAN", "starting_structure": "a calculated one from the Alexandria database"}, "ground_state": {"method": "r²SCAN", "program": "dft", "energy_above_hull_meV_per_atom": 46, "magnetic_order": "none"}, "notes_on_the_results": {"notes": ["By Löwdin's projections, Cu's d orbitals hold 9.74 electrons, and dxy + dx²−y² − (dxz + dyz)/2 − dz² is −0.02, with z along the axis of Vzz. These counts move charge from anions to cations, so they compare only between sites with like neighbours, and to about 0.03 electron. A positive imbalance makes Vzz more positive, but uneven p orbitals, which aren't counted, often outweigh it.", "At Y and Sc, a coarser mesh of k-points may change the gradient by up to a quarter, or by 0.04 × 10²¹ V/m² where it is small."]}, "run_times": {"this_property": ["r²SCAN single point with electric field gradients (9 atoms, 3,456 k-points): 17 s on 16 vCPUs (AMD EPYC).", "r²SCAN single point with electric field gradients (9 atoms, 1,539 k-points): 33 s on 4 vCPUs (AMD EPYC).", "r²SCAN single point (9 atoms, 735 k-points): 20 s on 4 vCPUs (AMD EPYC).", "Together these used 8.1 vCPU-minutes."]}}